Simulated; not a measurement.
{"formula": "CaCuHg2F8", "space_group": "P-1", "property": "band gap", "method": {"name": "HSE06, without phonons or spin–orbit coupling, but for the values that name the coupling", "program": "dft", "known_error": "In our tests on 44 magnetic insulators of 3d metals, HSE06 missed the measured gap, mostly an edge of absorption, by 0.7 eV on average, and was usually too wide."}, "notes": ["The least direct gap is taken within one spin.", "HSE06's band edges were sought on its k-mesh, at points where the ground state's bands lie at or near their edges, and where its own levels pointed to a narrower gap. So a place that symmetry doesn't fix is usually taken from those bands, and is only rough.", "Excitations within a partly filled d shell can absorb light far below this gap.", "That is with the moments along c, and is only an estimate, since a magnet's band edges may be other states in the two methods.", "Coordinates of k are in the reciprocal axes of the conventional cell.", "The remaining notes are on the crystal's structure and ground state.", "r²SCAN can choose the wrong magnetic order, or give one to a crystal that really has none."], "caution": "The crystal's structure or ground state is in some doubt; see the notes after the results.", "structure": {"cell": {"a": 3.891, "b": 5.453, "c": 7.749, "alpha": 84.19, "beta": 89.03, "gamma": 85.85}, "sites": [["Ca", "1a", 0, 0, 0], ["Cu", "1b", 0, 0, 0.5], ["Hg", "2i", 0.4902, 0.4712, 0.256], ["F", "2i", 0.0322, 0.3162, 0.7743], ["F", "2i", 0.0448, 0.1634, 0.2755], ["F", "2i", 0.3988, 0.771, 0.4789], ["F", "2i", 0.4974, 0.7599, 0.9799]], "relaxed_in": "r²SCAN", "starting_structure": "a calculated one from the Alexandria database"}, "values": {"band_gap_eV": 4.03, "gap_type": "between opposite spins", "valence_top_at": "near k = (0.25, 0.08, 0.5)", "conduction_bottom_at": "Γ", "least_direct_gap_eV": 4.2, "least_direct_gap_at": "Γ", "band_gap_with_spin_orbit_eV": 4.01, "sizes_of_the_largest_moments_within_atomic_spheres_μB": {"Cu": 0.81}}, "ground_state": {"method": "r²SCAN", "program": "dft", "energy_above_hull_meV_per_atom": 37, "band_gap_eV": 1.91, "band_gap_with_spin_orbit_eV": 1.89, "magnetic_order": "ferromagnetic", "kind_of_order_is_decided_in_this_method": false}, "notes_on_the_results": {"notes": ["The valence top is in the majority spin, and the conduction bottom in the other.", "The gap with spin–orbit coupling is HSE06's, less the 0.02 eV that the coupling takes from the gap in r²SCAN on this structure.", "The remaining notes are on the crystal's structure and ground state.", "The magnetic order is undecided, since the lowest states are too close to rank with confidence.", "The gap depends on the order: in r²SCAN and on the same k-points, another state, with opposed spins and no net moment, has a gap that is 0.06 eV wider."]}, "run_times": {"this_property": ["HSE06 single point with band energies (12 atoms, 48 k-points, bands at 6 k-points, spin-polarised): 62 s on 16 vCPUs (Intel Xeon)."]}}